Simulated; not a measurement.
{"formula": "C6H8BaN6O8", "space_group": "P-1", "property": "band gap", "method": {"name": "HSE06, without phonons or spin–orbit coupling, but for the values that name the coupling", "program": "dft"}, "notes": ["HSE06's band edges were sought on its k-mesh, at points where the ground state's bands lie at or near their edges, and where its own levels pointed to a narrower gap. So a place that symmetry doesn't fix is usually taken from those bands, and is only rough.", "Coordinates of k are in the reciprocal axes of the conventional cell."], "structure": {"cell": {"a": 7.079, "b": 8.578, "c": 9.364, "alpha": 84.45, "beta": 81.58, "gamma": 80.26}, "sites": [["Ba", "2i", 0.1151, 0.2337, 0.5013], ["C", "2i", 0.0578, 0.6924, 0.8119], ["C", "2i", 0.1913, 0.0777, 0.8297], ["C", "2i", 0.2487, 0.517, 0.9714], ["C", "2i", 0.2812, 0.4865, 0.7147], ["C", "2i", 0.3633, 0.887, 0.9901], ["C", "2i", 0.4218, 0.8796, 0.7287], ["O", "2i", 0.0659, 0.1982, 0.8173], ["O", "2i", 0.0712, 0.1896, 0.2007], ["O", "2i", 0.1894, 0.5419, 0.3757], ["O", "2i", 0.2338, 0.9081, 0.4155], ["O", "2i", 0.2942, 0.472, 0.0933], ["O", "2i", 0.3646, 0.4049, 0.6149], ["O", "2i", 0.3959, 0.8334, 0.1131], ["O", "2i", 0.489, 0.1938, 0.375], ["N", "2i", 0.1103, 0.6439, 0.9484], ["N", "2i", 0.1442, 0.6136, 0.6974], ["N", "2i", 0.2265, 0.0153, 0.9671], ["N", "2i", 0.2883, 0.0086, 0.7128], ["N", "2i", 0.3328, 0.4424, 0.8521], ["N", "2i", 0.4612, 0.8232, 0.8676], ["H", "2i", 0.0424, 0.7055, 0.0374], ["H", "2i", 0.1599, 0.0759, 0.0566], ["H", "2i", 0.2275, 0.5384, 0.2715], ["H", "2i", 0.2822, 0.8857, 0.3156], ["H", "2i", 0.3067, 0.5342, 0.4203], ["H", "2i", 0.3388, 0.8632, 0.4716], ["H", "2i", 0.4371, 0.3443, 0.8637], ["H", "2i", 0.4393, 0.2782, 0.1217]], "relaxed_in": "r²SCAN+rVV10", "starting_structure": "a calculated one from the Materials Project"}, "values": {"band_gap_eV": 6.03, "gap_type": "indirect", "valence_top_at": "zone-boundary point k = (0.5, 0, 0.5)", "conduction_bottom_at": "near k = (−0.06, 0.33, 0.28)", "least_direct_gap_eV": 6.07, "least_direct_gap_at": "near k = (−0.06, 0.33, 0.28)", "band_gap_with_spin_orbit_eV": 6.03}, "ground_state": {"method": "r²SCAN+rVV10", "program": "dft", "energy_above_hull_meV_per_atom": 9, "band_gap_eV": 5.02, "magnetic_order": "none"}, "notes_on_the_results": {"notes": ["Spin–orbit coupling doesn't change the gap in r²SCAN on this structure, and so is taken not to change HSE06's."], "on_the_method": {"known_error": "In our tests on 19 crystals other than halides to which it gave over 6 eV, HSE06 missed the measured gap, mostly an edge of absorption, by 0.65 eV on average, and was usually too narrow."}}, "run_times": {"this_property": ["HSE06 single point with band energies (58 atoms, 12 k-points, bands at 8 k-points): 65 s on 16 vCPUs (AMD EPYC).", "r²SCAN single point, 2 runs (58 atoms): 15 s (24 k-points) and 25 s (72 k-points) on 16 vCPUs (AMD EPYC).", "r²SCAN single point with band energies, 3 runs (58 atoms, 24 k-points): from 17 s (bands at 15 k-points) to 25 s (bands at 53 k-points) on 16 vCPUs (AMD EPYC), summing to 65 s.", "r²SCAN+SOC single point with band energies (58 atoms, 24 k-points, with a search for the band edges over many further k-points): 47 s on 16 vCPUs (AMD EPYC).", "Together these used 58 vCPU-minutes.", "Of these, the runs added for a study of the band edges with spin–orbit coupling (methods run: r²SCAN, r²SCAN+SOC) used 41 vCPU-minutes.", "A calculation may also rest on runs that weren't added for it."]}}